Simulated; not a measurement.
{"material": "PtGe₂ on AlGaN₂(0001)", "family": "contacts to nitride semiconductors", "design": {"semiconductor": "AlGaN2", "face": "(0001)", "contact": "PtGe2"}, "name": "PtGe₂ on AlGaN₂(0001)", "semiconductor": "AlGaN2", "semiconductor_face": "(0001)", "contact": "PtGe2", "contact_structure": "CaCl₂ type", "contact_space_group": "Pnnm", "spin": "none, so any magnetic order is left out", "terminating_element": null, "segregated_element": null, "method": "Periodic cells of alternating semiconductor and contact, each with two interfaces and its own orientation of the contact, which takes the strain. The learned potential PET-MAD chose each cell's endings and arrangement. Our DFT code then relaxed all but the semiconductor's middle in r²SCAN (PAW, 480 eV). A barrier joins r²SCAN's Fermi level to the bulk's HSE06 band edges through the electrostatic potential in that middle, with spin–orbit coupling in the valence edge. It is the named face's, and the interface energy is the mean of that face's and the opposite one's. The interface energy is against the bulk semiconductor and the strained contact, whose strain energy is the learned potential's, at the chemical potentials given, which are in the middle of any range that is left free, and against the pure element for any added atoms. That with no reservoir has each cell at the potentials that favour it least, of those that the two crystals allow with the difference between the two mixed elements held as given. A relaxation has settled once its forces are under 0.12 eV/Å and the next step promises under 0.03 eV, or once they are under 0.35 eV/Å and two steps have gained under 0.03 eV.", "check_against_measurements": {"summary": "This method failed its comparison with measurements on such contacts. Against published electron barriers of 13 contacts on GaN and AlN, it was 1.16 eV off (root mean square), though studies of n-type and p-type layers differ by more than that among themselves. Within one study, the difference between two contacts was 1.00 eV off, which is worse than the 0.42 eV of predicting none. AlGaN₂, BN, most compounds and interface energies are unchecked. That comparison came before the search was made to favour stoichiometric faces, and a rerun of most of its cases was still worse than predicting none. The calculated gaps of GaN and AlN are 3.15 and 5.61 eV, against a measured 3.43 (Liu et al., MRS Proceedings) and 6.02 (Physical Review B 82, 075208, 2010). So these values are this method's, and aren't known to be a real contact's.", "properties": {}}, "notes": ["across this face the ordered alloy is a stack of pure planes, and each face is tried with only three of its four endings, so which parent compound's layer the contact meets, and a surplus of up to a plane, needn't be a preference", "on this polar face the barrier is rough, as the potential's slope in the semiconductor's middle is followed in a straight line to the face", "every interface is clean and at 0 K; the search lets the outer 3 to 4 Å of each crystal mix, which for a reactive metal can take up most or all of the contact, as that may be only 11 Å thick", "the search is short and can miss the lowest arrangement, and the barriers have no image lowering or band bending", "the k-mesh is shifted to leave out the zone's centre, so states at a band's very edge aren't sampled; a negative barrier means that the Fermi level lies in the band, and its size is rough", "VASP supplied the band edges' small steps from the k-mesh to the true extrema, and the spin–orbit shift", "the two mixed elements' chemical potentials differ as the energies of formation of AlN and GaN do, or as nearly as the contact allows", "in choosing the cells, any more or less N than a stoichiometric face has was priced at whichever end of the semiconductor's range of chemical potentials favours it least", "AlGaN₂ is an ordered crystal, which stands for the alloy with equal parts", "the search could add or remove outer atoms, so the element that meets the contact needn't be the one that usually ends this face"], "electron_barrier_eV": 1.89, "hole_barrier_eV": 2.29, "hse06_band_gap_eV": 4.18, "interface_energy_J_per_m2": 1.37, "interface_energy_with_no_reservoir_J_per_m2": 1.45, "values_are": "means over the cells", "cells_without_a_result": 0, "barrier_standard_error_eV": 0.19, "barrier_standard_error_is": "from the 0.27 eV by which such a contact's cells usually scatter", "chemical_potentials_against_the_elements_eV": {"Al": -2.6, "Ga": -0.65, "N": -0.65, "Pt": -0.49, "Ge": -0.24}, "cells": [{"contact_face": "(001)", "contact_strains_percent": [1.1, -5.4], "area_angstrom2": 34.3, "formula": "Al16Ga20Ge16N36Pt9", "electron_barrier_eV": 1.93, "hole_barrier_eV": 2.26, "interface_energy_J_per_m2": 1.32, "rough_electron_barrier_at_the_opposite_face_eV": 2.24, "k_mesh": [6, 4, 1], "largest_force_eV_per_angstrom": 0.075, "relaxation_settled": true, "thickest_mixed_layer_angstrom": 0.0, "contact_atoms": 25, "contact_atoms_over_3.6_angstrom_from_the_semiconductors": 16, "structure_from_the_learned_potential": {"lattice_angstrom": [[0.0, 5.448, 0.0], [-6.291, 0.0, 0.0], [-2.79, 2.649, 36.629]], "species": ["Pt", "Ge", "Ge", "Ge", "Ge", "Pt", "Pt", "Ge", "Ge", "N", "N", "N", "N", "Ga", "Ga", "Ga", "Ga", "N", "N", "N", "N", "Al", "Al", "Al", "Al", "N", "N", "N", "N", "Ga", "Ga", "Ga", "Ga", "N", "N", "N", "N", "Al", "Al", "Al", "Al", "N", "N", "N", "N", "Ga", "Ga", "Ga", "Ga", "N", "N", "N", "N", "Al", "Al", "Al", "Al", "N", "N", "N", "N", "Ga", "Ga", "Ga", "Ga", "N", "N", "N", "N", "Al", "Al", "Al", "Al", "N", "N", "N", "N", "Ga", "Ga", "Ga", "Ga", "Ge", "Ge", "Pt", "Pt", "Pt", "Ge", "Ge", "Ge", "Ge", "Pt", "Pt", "Ge", "Ge", "Ge", "Ge", "Pt"], "cartesian_positions_angstrom": [[-0.825, 1.364, -15.459], [-3.134, 0.438, -15.525], [-4.806, 2.278, -15.515], [-1.641, 3.134, -13.861], [-0.011, 5.041, -13.853], [-3.973, 4.082, -13.935], [-0.824, 1.374, -12.392], [-3.153, 0.382, -12.376], [-4.769, 2.339, -12.34], [-0.04, 0.064, -10.534], [-3.162, 0.004, -10.508], [-1.526, 2.666, -10.526], [-4.69, 2.726, -10.469], [-1.548, 4.504, -9.954], [-4.772, 4.576, -9.923], [-3.086, 1.842, -9.809], [-6.28, 1.817, -9.757], [-4.728, 4.541, -7.932], [-1.579, 4.529, -7.937], [-3.141, 1.816, -7.873], [-6.281, 1.82, -7.831], [-3.147, 5.435, -7.34], [-0.009, 5.435, -7.324], [-1.571, 2.735, -7.303], [-4.71, 2.736, -7.304], [-3.147, 5.445, -5.441], [-4.714, 2.73, -5.418], [-0.004, -0.006, -5.43], [-1.575, 2.727, -5.417], [-4.718, 4.544, -4.757], [-6.289, 1.815, -4.762], [-1.576, 4.542, -4.756], [-3.145, 1.813, -4.759], [-4.718, 4.54, -2.798], [-6.291, 1.816, -2.798], [-1.573, 4.54, -2.798], [-3.145, 1.816, -2.798], [-3.145, 5.448, -2.226], [-4.718, 2.724, -2.226], [0.0, 0.0, -2.226], [-1.573, 2.724, -2.226], [-3.145, 5.448, -0.334], [-4.718, 2.724, -0.334], [0.0, 0.0, -0.334], [-1.573, 2.724, -0.334], [-4.718, 4.54, 0.334], [-6.291, 1.816, 0.334], [-1.573, 4.54, 0.334], [-3.145, 1.816, 0.334], [-4.718, 4.54, 2.3], [-6.291, 1.816, 2.3], [-1.573, 4.54, 2.3], [-3.145, 1.816, 2.3], [-3.145, 5.448, 2.872], [-4.718, 2.724, 2.872], [0.0, 0.0, 2.872], [-1.573, 2.724, 2.872], [-3.147, 5.45, 4.77], [-4.719, 2.727, 4.77], [0.002, -0.0, 4.77], [-1.578, 2.724, 4.77], [-4.716, 4.541, 5.432], [-6.292, 1.818, 5.421], [-1.572, 4.542, 5.422], [-3.15, 1.816, 5.43], [-1.568, 4.541, 7.387], [-0.004, 1.82, 7.386], [-4.709, 4.539, 7.409], [-3.154, 1.816, 7.407], [0.0, 0.006, 7.951], [-1.574, 2.728, 7.951], [-3.129, 5.446, 7.964], [-4.734, 2.721, 7.965], [-6.28, 0.011, 9.84], [-1.587, 2.726, 9.846], [-3.1, 5.45, 9.882], [-4.761, 2.722, 9.888], [-3.172, 1.826, 10.489], [-4.696, 4.553, 10.491], [-0.041, 1.808, 10.58], [-1.53, 4.532, 10.579], [-2.821, 2.355, 12.938], [-4.949, 5.096, 12.888], [-0.536, 1.288, 13.089], [-0.948, 4.014, 13.04], [-3.673, 3.945, 14.753], [-5.828, 2.807, 14.739], [-1.727, 5.405, 14.858], [-4.462, 0.293, 16.411], [-2.847, 2.223, 16.453], [-0.48, 1.301, 16.468], [-3.625, 4.014, 18.018], [-5.934, 3.086, 18.024], [-1.308, 4.93, 18.034], [-4.447, 0.35, 19.597], [-2.794, 2.215, 19.605], [-0.475, 1.285, 19.603]]}, "structure_relaxed_in_r2scan": {"lattice_angstrom": [[0.0, 5.448, 0.0], [-6.291, 0.0, 0.0], [-2.817, 2.615, 36.538]], "species": ["Pt", "Ge", "Ge", "Ge", "Ge", "Pt", "Pt", "Ge", "Ge", "N", "N", "N", "N", "Ga", "Ga", "Ga", "Ga", "N", "N", "N", "N", "Al", "Al", "Al", "Al", "N", "N", "N", "N", "Ga", "Ga", "Ga", "Ga", "N", "N", "N", "N", "Al", "Al", "Al", "Al", "N", "N", "N", "N", "Ga", "Ga", "Ga", "Ga", "N", "N", "N", "N", "Al", "Al", "Al", "Al", "N", "N", "N", "N", "Ga", "Ga", "Ga", "Ga", "N", "N", "N", "N", "Al", "Al", "Al", "Al", "N", "N", "N", "N", "Ga", "Ga", "Ga", "Ga", "Ge", "Ge", "Pt", "Pt", "Pt", "Ge", "Ge", "Ge", "Ge", "Pt", "Pt", "Ge", "Ge", "Ge", "Ge", "Pt"], "cartesian_positions_angstrom": [[-0.828, 1.365, -15.36], [-3.134, 0.458, -15.505], [-4.818, 2.276, -15.514], [-1.666, 3.162, -13.824], [0.012, 5.008, -13.826], [-3.973, 4.082, -13.957], [-0.817, 1.366, -12.387], [-3.151, 0.378, -12.38], [-4.766, 2.35, -12.345], [-0.058, 0.069, -10.535], [-3.173, -0.002, -10.502], [-1.517, 2.658, -10.518], [-4.681, 2.729, -10.464], [-1.558, 4.498, -9.954], [-4.786, 4.578, -9.927], [-3.082, 1.836, -9.812], [-6.27, 1.82, -9.758], [-4.733, 4.542, -7.931], [-1.582, 4.529, -7.933], [-3.14, 1.815, -7.872], [-6.277, 1.82, -7.829], [-3.15, 5.436, -7.34], [-0.011, 5.436, -7.324], [-1.569, 2.734, -7.305], [-4.709, 2.737, -7.304], [-3.148, 5.445, -5.437], [-4.712, 2.731, -5.415], [-0.004, -0.005, -5.426], [-1.573, 2.727, -5.415], [-4.719, 4.544, -4.758], [-6.288, 1.815, -4.765], [-1.577, 4.542, -4.758], [-3.144, 1.813, -4.762], [-4.718, 4.54, -2.798], [-6.291, 1.816, -2.798], [-1.573, 4.54, -2.798], [-3.145, 1.816, -2.798], [-3.145, 5.448, -2.226], [-4.718, 2.724, -2.226], [0.0, 0.0, -2.226], [-1.573, 2.724, -2.226], [-3.145, 5.448, -0.334], [-4.718, 2.724, -0.334], [0.0, 0.0, -0.334], [-1.573, 2.724, -0.334], [-4.718, 4.54, 0.334], [-6.291, 1.816, 0.334], [-1.573, 4.54, 0.334], [-3.145, 1.816, 0.334], [-4.718, 4.54, 2.3], [-6.291, 1.816, 2.3], [-1.573, 4.54, 2.3], [-3.145, 1.816, 2.3], [-3.145, 5.448, 2.872], [-4.718, 2.724, 2.872], [0.0, 0.0, 2.872], [-1.573, 2.724, 2.872], [-3.144, 5.454, 4.77], [-4.716, 2.731, 4.77], [0.005, 0.004, 4.77], [-1.574, 2.728, 4.77], [-4.713, 4.545, 5.435], [-6.289, 1.822, 5.424], [-1.571, 4.546, 5.425], [-3.146, 1.821, 5.433], [-1.566, 4.55, 7.388], [0.0, 1.827, 7.386], [-4.706, 4.549, 7.408], [-3.148, 1.825, 7.405], [0.004, 0.015, 7.959], [-1.568, 2.738, 7.96], [-3.127, 5.458, 7.977], [-4.727, 2.731, 7.973], [-6.277, 0.021, 9.844], [-1.577, 2.744, 9.85], [-3.102, 5.468, 9.89], [-4.751, 2.732, 9.885], [-3.162, 1.846, 10.523], [-4.697, 4.561, 10.516], [-0.031, 1.822, 10.578], [-1.531, 4.552, 10.587], [-2.844, 2.347, 12.977], [-4.943, 5.044, 12.912], [-0.525, 1.253, 13.031], [-0.961, 3.988, 13.052], [-3.689, 3.926, 14.761], [-5.805, 2.74, 14.685], [-1.795, 5.46, 14.806], [-4.485, 0.285, 16.385], [-2.84, 2.184, 16.418], [-0.48, 1.285, 16.454], [-3.624, 3.982, 17.913], [-5.927, 3.078, 17.955], [-1.318, 4.896, 17.96], [-4.438, 0.314, 19.565], [-2.817, 2.2, 19.574], [-0.485, 1.257, 19.517]]}}, {"contact_face": "(010)", "contact_strains_percent": [6.0, -5.4], "area_angstrom2": 34.3, "formula": "Al16Ga20Ge21N36Pt10", "electron_barrier_eV": 1.86, "hole_barrier_eV": 2.33, "interface_energy_J_per_m2": 1.41, "rough_electron_barrier_at_the_opposite_face_eV": 2.19, "k_mesh": [6, 6, 1], "largest_force_eV_per_angstrom": 0.109, "relaxation_settled": true, "thickest_mixed_layer_angstrom": 0.0, "contact_atoms": 31, "contact_atoms_over_3.6_angstrom_from_the_semiconductors": 23, "structure_from_the_learned_potential": {"lattice_angstrom": [[6.291, 0.0, 0.0], [-3.145, 5.448, 0.0], [0.193, -1.876, 39.644]], "species": ["Ge", "Ge", "Ge", "Ge", "Pt", "Pt", "Ge", "Ge", "N", "N", "N", "N", "Ga", "Ga", "Ga", "Ga", "N", "N", "N", "N", "Al", "Al", "Al", "Al", "N", "N", "N", "N", "Ga", "Ga", "Ga", "Ga", "N", "N", "N", "N", "Al", "Al", "Al", "Al", "N", "N", "N", "N", "Ga", "Ga", "Ga", "Ga", "N", "N", "N", "N", "Al", "Al", "Al", "Al", "N", "N", "N", "N", "Ga", "Ga", "Ga", "Ga", "N", "N", "N", "N", "Al", "Al", "Al", "Al", "N", "N", "N", "N", "Ga", "Ga", "Ga", "Ga", "Ge", "Ge", "Pt", "Ge", "Pt", "Ge", "Ge", "Ge", "Ge", "Pt", "Pt", "Ge", "Ge", "Ge", "Ge", "Pt", "Pt", "Ge", "Ge", "Ge", "Ge", "Pt", "Pt"], "cartesian_positions_angstrom": [[3.167, 4.04, -15.154], [-0.015, 4.045, -15.142], [4.72, 1.147, -13.76], [1.567, 1.18, -13.768], [3.164, 4.903, -12.821], [-0.023, 4.911, -12.816], [1.57, 3.083, -12.309], [-1.572, 3.053, -12.304], [3.145, 5.428, -10.574], [-0.004, 5.43, -10.572], [1.571, 2.748, -10.452], [-1.574, 2.742, -10.446], [3.142, 1.77, -9.881], [0.001, 1.768, -9.881], [-1.574, 4.6, -9.831], [1.572, 4.603, -9.832], [3.144, 1.806, -7.916], [0.0, 1.806, -7.916], [1.572, 4.546, -7.882], [-1.573, 4.545, -7.882], [1.572, 2.72, -7.331], [4.718, 2.72, -7.331], [6.291, 0.001, -7.301], [3.145, 0.001, -7.301], [-0.001, 0.001, -5.419], [-1.574, 2.722, -5.439], [3.144, 0.001, -5.419], [1.571, 2.723, -5.439], [1.572, 4.538, -4.755], [3.144, 1.819, -4.757], [-1.574, 4.537, -4.756], [-0.001, 1.819, -4.757], [1.573, 4.54, -2.798], [3.145, 1.816, -2.798], [-1.573, 4.54, -2.798], [0.0, 1.816, -2.798], [0.0, 0.0, -2.226], [-1.573, 2.724, -2.226], [3.145, 0.0, -2.226], [1.573, 2.724, -2.226], [0.0, 0.0, -0.334], [-1.573, 2.724, -0.334], [3.145, 0.0, -0.334], [1.573, 2.724, -0.334], [1.573, 4.54, 0.334], [3.145, 1.816, 0.334], [-1.573, 4.54, 0.334], [0.0, 1.816, 0.334], [1.573, 4.54, 2.3], [3.145, 1.816, 2.3], [-1.573, 4.54, 2.3], [0.0, 1.816, 2.3], [0.0, 0.0, 2.872], [-1.573, 2.724, 2.872], [3.145, 0.0, 2.872], [1.573, 2.724, 2.872], [0.002, 0.004, 4.768], [-1.575, 2.724, 4.77], [3.146, 0.0, 4.772], [1.571, 2.727, 4.768], [1.578, 4.542, 5.424], [3.141, 1.818, 5.427], [-1.574, 4.54, 5.428], [-0.0, 1.819, 5.426], [-0.0, 1.821, 7.391], [3.136, 1.815, 7.401], [1.588, 4.545, 7.392], [-1.569, 4.534, 7.401], [6.302, 0.013, 7.968], [3.157, -0.008, 7.939], [4.716, 2.714, 7.958], [1.562, 2.734, 7.963], [0.032, 0.032, 9.874], [3.173, -0.023, 9.837], [4.692, 2.693, 9.864], [1.542, 2.756, 9.872], [-1.556, 4.522, 10.489], [1.608, 4.568, 10.543], [3.105, 1.797, 10.458], [-0.017, 1.839, 10.64], [2.135, 4.801, 13.104], [2.215, 1.258, 12.81], [-0.119, 1.886, 13.217], [-1.05, 4.195, 12.975], [3.459, 2.958, 14.234], [1.298, 2.093, 15.356], [4.653, 0.938, 14.99], [3.481, 3.983, 16.484], [0.112, 3.989, 16.686], [1.704, 0.488, 17.329], [4.928, 0.237, 17.347], [3.399, 2.127, 18.176], [0.076, 2.085, 18.3], [-1.385, 4.928, 19.663], [1.773, 4.837, 19.689], [3.382, 3.084, 20.496], [0.147, 3.096, 20.551], [4.904, 1.266, 21.352], [1.769, 1.338, 21.349], [3.36, 4.022, 22.815], [0.177, 4.034, 22.846], [1.759, 0.391, 23.664], [4.921, 0.344, 23.668]]}, "structure_relaxed_in_r2scan": {"lattice_angstrom": [[6.291, 0.0, 0.0], [-3.145, 5.448, 0.0], [0.177, -1.909, 39.624]], "species": ["Ge", "Ge", "Ge", "Ge", "Pt", "Pt", "Ge", "Ge", "N", "N", "N", "N", "Ga", "Ga", "Ga", "Ga", "N", "N", "N", "N", "Al", "Al", "Al", "Al", "N", "N", "N", "N", "Ga", "Ga", "Ga", "Ga", "N", "N", "N", "N", "Al", "Al", "Al", "Al", "N", "N", "N", "N", "Ga", "Ga", "Ga", "Ga", "N", "N", "N", "N", "Al", "Al", "Al", "Al", "N", "N", "N", "N", "Ga", "Ga", "Ga", "Ga", "N", "N", "N", "N", "Al", "Al", "Al", "Al", "N", "N", "N", "N", "Ga", "Ga", "Ga", "Ga", "Ge", "Ge", "Pt", "Ge", "Pt", "Ge", "Ge", "Ge", "Ge", "Pt", "Pt", "Ge", "Ge", "Ge", "Ge", "Pt", "Pt", "Ge", "Ge", "Ge", "Ge", "Pt", "Pt"], "cartesian_positions_angstrom": [[3.185, 4.013, -15.171], [-0.02, 4.008, -15.167], [4.72, 1.123, -13.768], [1.578, 1.179, -13.771], [3.18, 4.878, -12.84], [-0.032, 4.878, -12.838], [1.572, 3.073, -12.305], [-1.572, 3.021, -12.302], [3.147, 5.423, -10.55], [-0.003, 5.423, -10.552], [1.572, 2.745, -10.45], [-1.574, 2.735, -10.444], [3.141, 1.762, -9.881], [0.002, 1.761, -9.88], [-1.574, 4.593, -9.831], [1.572, 4.6, -9.83], [3.144, 1.811, -7.908], [0.0, 1.811, -7.908], [1.572, 4.548, -7.871], [-1.573, 4.547, -7.871], [1.572, 2.724, -7.328], [4.718, 2.723, -7.328], [6.291, 0.003, -7.304], [3.144, 0.003, -7.303], [-0.0, 0.003, -5.415], [-1.573, 2.723, -5.43], [3.145, 0.003, -5.415], [1.572, 2.724, -5.43], [1.572, 4.539, -4.76], [3.145, 1.819, -4.759], [-1.573, 4.539, -4.76], [-0.0, 1.819, -4.76], [1.573, 4.54, -2.798], [3.145, 1.816, -2.798], [-1.573, 4.54, -2.798], [0.0, 1.816, -2.798], [0.0, 0.0, -2.226], [-1.573, 2.724, -2.226], [3.145, 0.0, -2.226], [1.573, 2.724, -2.226], [0.0, 0.0, -0.334], [-1.573, 2.724, -0.334], [3.145, 0.0, -0.334], [1.573, 2.724, -0.334], [1.573, 4.54, 0.334], [3.145, 1.816, 0.334], [-1.573, 4.54, 0.334], [0.0, 1.816, 0.334], [1.573, 4.54, 2.3], [3.145, 1.816, 2.3], [-1.573, 4.54, 2.3], [0.0, 1.816, 2.3], [0.0, 0.0, 2.872], [-1.573, 2.724, 2.872], [3.145, 0.0, 2.872], [1.573, 2.724, 2.872], [0.004, 0.011, 4.769], [-1.576, 2.733, 4.771], [3.144, 0.007, 4.774], [1.572, 2.734, 4.769], [1.578, 4.552, 5.427], [3.142, 1.826, 5.432], [-1.576, 4.548, 5.437], [-0.002, 1.828, 5.429], [-0.004, 1.845, 7.394], [3.136, 1.835, 7.404], [1.587, 4.565, 7.39], [-1.578, 4.555, 7.413], [6.292, 0.041, 7.984], [3.156, 0.011, 7.952], [4.714, 2.733, 7.978], [1.562, 2.756, 7.97], [0.014, 0.088, 9.891], [3.171, -0.003, 9.839], [4.691, 2.721, 9.894], [1.548, 2.783, 9.868], [-1.577, 4.566, 10.495], [1.611, 4.594, 10.581], [3.102, 1.814, 10.473], [-0.003, 1.894, 10.669], [1.699, 4.443, 13.105], [2.224, 1.37, 12.812], [-0.002, 2.324, 13.31], [-1.274, 4.41, 12.936], [3.538, 2.976, 14.189], [1.495, 1.892, 15.334], [4.816, 0.882, 14.77], [3.455, 3.942, 16.469], [0.163, 3.872, 16.625], [1.784, 0.367, 17.291], [4.918, 0.177, 17.21], [3.424, 2.062, 18.133], [0.1, 1.951, 18.243], [-1.356, 4.885, 19.636], [1.77, 4.78, 19.598], [3.395, 3.043, 20.442], [0.16, 3.016, 20.476], [4.904, 1.196, 21.29], [1.791, 1.298, 21.314], [3.369, 3.965, 22.772], [0.161, 3.958, 22.788], [1.762, 0.345, 23.622], [4.906, 0.257, 23.607]]}}], "notes_on_the_results": {"notes": ["the search could add or remove atoms at the chemical potentials given, as if from a reservoir, and the interface energy includes what that gained; had the two crystals been their only source, with pure elements left over or the alloy's proportions shifted, the same cells would give 1.45 J/m², or less if those elements reacted in turn"]}, "run_times": ["structure search with the learned potential PET-MAD, 2 runs (97 to 103 atoms): 623 to 679 s each on 16 vCPUs (AMD EPYC).", "r²SCAN relaxation in our DFT code, 2 runs (97 to 103 atoms): 119 to 260 s each on 16 vCPUs (AMD EPYC).", "r²SCAN single point in our DFT code (97 atoms): 185 s on 16 vCPUs (AMD EPYC).", "r²SCAN single point in our DFT code (103 atoms): 159 s on 16 vCPUs (AMD EPYC)."]}